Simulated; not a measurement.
{"formula": "BaBr2", "space_group": "Pnma", "property": "large polarons", "method": {"name": "r²SCAN+rVV10, by Fröhlich's model and Feynman's solution of it, from the band masses, the Born charges and the vibrations at Γ, with the response to a field in r²SCAN", "program": "dft", "known_error": "In our tests on six simple semiconductors and halides, the electrons' coupling lay within 20% of the value that follows from measurements in five (listed by Devreese, arXiv:cond-mat/0004497) and was half of it in CuCl (whose measured phonon we took from memory), and holes, edges of d or f bands and compounds of Pb, Bi or Po weren't tested."}, "notes": ["Spin–orbit coupling is left out. Where an edge is made of the levels of Br, other than s levels, it can change that carrier's mass severalfold, and the other values change with the mass.", "Masses are in electron masses, at the polar phonons' energy from each band edge, and α is the Fröhlich coupling. The model leaves out short-range forces, which can trap a carrier whatever its α.", "Here k is in the reciprocal vectors of the cell that is given.", "The remaining notes are on the crystal's structure and ground state.", "The gap of a halide in r²SCAN+rVV10 is typically 25 to 35% too narrow, by our tests."], "values": {"electron_frohlich_coupling": 4.09, "electron_polaron_binding_meV": 75, "electron_polaron_mass_m_e": 1.7, "hole_frohlich_coupling": null, "hole_polaron_binding_meV": null, "hole_polaron_mass_m_e": null, "mean_longitudinal_polar_phonon_meV": 17}, "structure": {"cell": {"a": 8.229, "b": 4.934, "c": 9.921}, "sites": [["Ba", "4c", 0.2481, 0.25, 0.1198], ["Br", "4c", 0.0295, 0.25, 0.8294], ["Br", "4c", 0.1436, 0.25, 0.4313]], "relaxed_in": "r²SCAN+rVV10", "starting_structure": "a measured one from the Crystallography Open Database"}, "ground_state": {"method": "r²SCAN+rVV10", "program": "dft", "energy_above_hull_meV_per_atom": 0, "magnetic_order": "none"}, "notes_on_the_results": {"notes": ["ε∞ is 3.49 and ε₀ is 9.37, and 1/ε∞ − 1/ε₀, as a mean over directions, is 0.180. The longitudinal polar modes that screen most lie between 13 and 21 meV.", "Electrons, at Γ: the conductivity mass is 0.64, and α uses ⟨√m⟩² = 0.64. Summed over the polar modes, α is 4.09, and with a mean phonon of 17 meV the length √(ħ/2mω) is 18.6 Å. The polaron is bound by 74.7 meV, and its mass is 1.7.", "Holes, at Γ: the conductivity mass is 1.2, and α uses ⟨√m⟩² = 1.5, over 2 bands. Summed over the polar modes, α is 6.24, and with a mean phonon of 17 meV the length √(ħ/2mω) is 12.2 Å. The polaron is bound by 121 meV, and its mass is 45. With the band's anisotropy, the coupling is taken to add to the polaron's mass as α = 8.19 would in a round band. The bands' mixing, which is left out, would make the polaron heavier. By direction and band, the masses run from about 0.46 to 4.7 or more, so one mass stands for them only roughly. The polaron's binding and mass are unsure, since so strongly coupled a carrier may well trap itself and hop, which a large polaron's model doesn't describe. None of these numbers for the holes counts as a value, since in r²SCAN+rVV10 another valley at a point near k = (0.28, 0.17, 0), or a flat stretch of the band, lies within 0.05 eV of their edge, and the model leaves that out."]}, "run_times": {"this_property": ["r²SCAN+rVV10 finite-difference Γ-point phonons with their ground state (12 atoms, 24 k-points): 21 s on 16 vCPUs (AMD EPYC).", "r²SCAN DFPT permittivity and Born charges with their ground state (12 atoms, 24 k-points, further k-points of its own for the field's response): 10 s on 16 vCPUs (AMD EPYC).", "r²SCAN+rVV10 single point with band energies (12 atoms, 24 k-points, bands at 56 k-points): 7 s on 16 vCPUs (AMD EPYC).", "r²SCAN+rVV10 single point with band energies, 3 runs (12 atoms, 24 k-points): from 14 s (bands at 4 k-points) to 21 s (bands at 20 k-points) on 4 vCPUs (Intel Xeon), summing to 56 s.", "Together these used 14 vCPU-minutes."]}}